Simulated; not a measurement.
{"reaction": "Ga(GeH3)Cl2 → GaCl2 + GeH3", "what": "Loss of GeH3 from dichloro(germyl)gallium as a radical, in the gas", "ligands": {"GeH3": "germyl"}, "about": "Each species is calculated as one uncharged molecule in vacuum, in its lowest form found, whatever its form in a real solid, liquid or vapour. Molecules are chosen to fill series, and some have never been made.", "series": ["Loss of GeH3 from M(GeH3)Cl2 as a radical, in the gas", "Loss of X from GaCl2X as a radical, in the gas"], "method": {"program": "The DFT code, in Gaussian basis sets, with all electrons and scalar relativity (X2C).", "structures": "Shapes, conformers and spins were searched with the learned potential OrbMol-v2. The lowest few of each spin were then relaxed in PBE0-D3(BJ), which also gave the harmonic vibrations. That used x2c-TZVPPall on C and H, and the energies' basis on other atoms.", "energies": "Single points on those structures, each with a search for lower electronic states, in x2c-TZVPPall (quadruple zeta from K on) with added diffuse functions, and with no counterpoise correction. Open shells are unrestricted, and so is a singlet where that lowers it. Each species has the spin that is lowest in ωB97M-V, which is the main method. ωB97M(2) is a double hybrid.", "CCSD(T)": "On restricted Hartree–Fock orbitals, in x2c-TZVPPall, plus MP2's change on going to x2c-QZVPPall with added diffuse functions. Hf to Hg instead have cc-pwCVTZ-PP and cc-pwCVQZ-PP, with core potentials. The valence is correlated, with any shells just under it, and the rest is frozen. It isn't extrapolated to a complete basis.", "thermal_terms": "An ideal gas at 1 bar, of rigid rotors with PBE0-D3(BJ)'s unscaled harmonic vibrations. The entropy of modes under about 100 cm⁻¹ is damped by Grimme's formula. Only one conformer counts, so entropies and free energies of floppy molecules are rough. All the methods share these terms, and the spin–orbit shift.", "charges_and_bond_orders": "Intrinsic charges and spin populations come from the DFT code's own form of intrinsic atomic orbitals, and bond orders are Wiberg–Mayer indices in similar orbitals.", "spin_orbit_coupling": "Only degenerate radicals' first-order lowering is counted, from their PBE0 orbitals, or for a free atom from the DFT code's built-in PBE atom."}, "check_against_measurements": "This reaction counts as unchecked, as the check had too few cases like it. On 36 measured main-group bond enthalpies (nearly all to H, halogens or alkyls, and none of them to Ga or In), ωB97M-V is off by a mean of 10 kJ/mol (3.1%), and passes the marks that were set beforehand.", "check_of_the_search": "Of 139 random reactions that were searched again, with 2.5 times the effort and other random starts, 0 of 263 species and 2 of 32 saddles came out over 4 kJ/mol lower. The largest fall in a barrier was 41 kJ/mol (13%). The reaction enthalpies moved by a mean of 0.1 kJ/mol (0.04%). That leaves out 1 whose repeat hadn't ended.", "products_less_reactants": {"enthalpy_at_298_K_kJ_per_mol": {"ωB97M-V": 270.1, "PBE0-D3(BJ)": 269.5, "r²SCAN-D4": 261.5, "ωB97M(2)": 280.0, "CCSD(T)": 283.6}, "agreement": "The 5 values agree on its sign. They span 22 kJ/mol, or 8% of ωB97M-V's.", "its_parts_kJ_per_mol": {"ωB97M-V electronic energy": 278.7, "spin–orbit shift": 0.0, "PBE0-D3(BJ) zero-point energy": -9.8, "heating to 298 K": 1.1}, "PBE0-D3(BJ)_entropy_at_298_K_J_per_mol_K": 153, "ωB97M-V_Gibbs_energy_at_1_bar_kJ_per_mol": {"298 K": 224, "500 K": 192, "700 K": 159}, "D3(BJ)_dispersion's_part_of_PBE0's_value_kJ_per_mol": 6.6}, "the_broken_bond_in_PBE0-D3(BJ)": {"ligand": "GeH3", "distances_Å": {"Ga–Ge": 2.408}, "bond_order": 0.93, "relaxed_force_constant_N_per_m": 141, "ligand's_intrinsic_charge_e": 0.0, "ligand's_Bader_charge_e": 0.03, "electronic_energy_to_part_the_unrelaxed_fragments_kJ_per_mol": 280, "their_relaxation_afterwards_kJ_per_mol": {"the rest": -2, "the ligand": 0}}, "ceilings_on_the_rate": {"method": "A rough ceiling, as no path was searched: the equilibrium constant, times the rate at which the two products would rejoin if every collision of hard spheres 5 Å across did so, and at most kT/h. A barrier to rejoining, a change of spin or the need to line up makes the real rate lower, perhaps by powers of ten. It's the forward rate alone, in the high-pressure limit, so a small molecule at a reactor's pressure can be far slower, and a surface far faster. The rates aren't checked against measurements, and an error of 10 kJ/mol changes one 8-fold at 300 °C. The methods share their entropies, whose error can be tenfold too, and isn't in the spread.", "200 °C": {"log10_of_the_rate_per_s": {"ωB97M-V": -11.9, "PBE0-D3(BJ)": -11.8, "r²SCAN-D4": -11.0, "ωB97M(2)": -13.0, "CCSD(T)": -13.4}, "spread_across_methods_in_powers_of_ten": 2.4, "in_ωB97M-V": {"set_by": "the products' parting", "ΔH_kJ_per_mol": 268, "log10_of_the_prefactor_of_exp(−ΔH/RT)_per_s": 17.7}}, "300 °C": {"log10_of_the_rate_per_s": {"ωB97M-V": -6.7, "PBE0-D3(BJ)": -6.6, "r²SCAN-D4": -5.9, "ωB97M(2)": -7.6, "CCSD(T)": -7.9}, "spread_across_methods_in_powers_of_ten": 2.0, "in_ωB97M-V": {"set_by": "the products' parting", "ΔH_kJ_per_mol": 267, "log10_of_the_prefactor_of_exp(−ΔH/RT)_per_s": 17.6}}, "400 °C": {"log10_of_the_rate_per_s": {"ωB97M-V": -3.0, "PBE0-D3(BJ)": -3.0, "r²SCAN-D4": -2.4, "ωB97M(2)": -3.8, "CCSD(T)": -4.1}, "spread_across_methods_in_powers_of_ten": 1.7, "in_ωB97M-V": {"set_by": "the products' parting", "ΔH_kJ_per_mol": 265, "log10_of_the_prefactor_of_exp(−ΔH/RT)_per_s": 17.5}}}, "species": [{"species": "Ga(GeH3)Cl2", "name": "dichloro(germyl)gallium", "formula": "H3Cl2GaGe", "spin": "singlet", "starts_relaxed": {"by the learned potential": 24, "by DFT, until clearly higher": 3}, "in_PBE0-D3(BJ)": {"bonds_to_the_centre": [{"ligand": "GeH3", "count": 1, "distances_Å": {"Ga–Ge": 2.408}, "bond_order": 0.93, "relaxed_force_constant_N_per_m": 141, "ligand's_intrinsic_charge_e": 0.0}, {"ligand": "Cl", "count": 2, "distances_Å": {"Ga–Cl": 2.135}, "bond_order": 0.99, "relaxed_force_constant_N_per_m": 232, "ligand's_intrinsic_charge_e": -0.31}], "angles_degrees": {"Cl–Ga–Cl": [113], "Cl–Ga–Ge": [123, 124]}, "centre's_charge_e": {"intrinsic": 0.63, "Bader": 1.14}, "dipole_moment_D": 2.84, "highest_filled_level_eV": -8.37, "orbital_gap_eV": 6.45, "zero_point_energy_kJ_per_mol": 67.7, "entropy_at_298_K_J_per_mol_K": 378, "strongest_harmonic_infrared_bands_[cm⁻¹,km/mol]": [[411, 70], [424, 92], [772, 231], [883, 57], [2172, 151]], "atoms_Å": "Ga 0.000 0.000 0.000; Ge -1.532 0.666 1.735; H -0.715 1.025 2.973; H -2.335 1.875 1.273; H -2.457 -0.503 2.053; Cl 0.614 1.282 -1.594; Cl 0.901 -1.935 -0.075"}}, {"species": "GaCl2", "name": "gallium dichloride", "formula": "Cl2Ga", "spin": "doublet", "⟨S²⟩_in_ωB97M-V": 0.754, "starts_relaxed": {"by the learned potential": 8, "by DFT, until clearly higher": 3}, "in_PBE0-D3(BJ)": {"bonds_to_the_centre": [{"ligand": "Cl", "count": 2, "distances_Å": {"Ga–Cl": 2.154}, "bond_order": 1.04, "relaxed_force_constant_N_per_m": 208, "ligand's_intrinsic_charge_e": -0.29}], "angles_degrees": {"Cl–Ga–Cl": [119]}, "centre's_charge_e": {"intrinsic": 0.58, "Bader": 1.1}, "centre's_intrinsic_spin_population": 0.69, "dipole_moment_D": 1.74, "highest_filled_level_eV": -7.15, "orbital_gap_eV": 2.98, "zero_point_energy_kJ_per_mol": 5.3, "entropy_at_298_K_J_per_mol_K": 302, "strongest_harmonic_infrared_bands_[cm⁻¹,km/mol]": [[113, 4], [363, 22], [412, 102]], "atoms_Å": "Ga 0.000 0.000 0.000; Cl -2.016 -0.518 0.554; Cl 1.107 -1.304 -1.309"}}, {"species": "GeH3", "name": "germyl radical", "formula": "H3Ge", "smiles": "[GeH3]", "spin": "doublet", "⟨S²⟩_in_ωB97M-V": 0.751}], "run_times": ["search over shapes, conformers and spins, with the learned potential OrbMol-v2, 3 runs (3 to 7 atoms): 12 to 22 s each on 4 vCPUs (AMD EPYC).", "PBE0-D3(BJ) relaxations and vibrations, in the DFT code, 3 runs (3 to 7 atoms): 54 to 375 s each on 4 vCPUs (AMD EPYC).", "single points in four functionals, with PBE0's charges and bond orders, in the DFT code, 3 runs (3 to 7 atoms): 15 to 90 s each on 4 vCPUs (AMD EPYC).", "CCSD(T) in a triple-zeta basis, and MP2 in a quadruple-zeta one, in the DFT code (7 atoms): 58 s on 8 vCPUs (AMD EPYC).", "CCSD(T) in a triple-zeta basis, and MP2 in a quadruple-zeta one, in the DFT code, 2 runs (3 to 4 atoms): 15 to 16 s each on 4 vCPUs (AMD EPYC).", "PBE0-D3(BJ) single points of the two unrelaxed fragments, in the DFT code (3 atoms): 9 s on 4 vCPUs (AMD EPYC)."]}